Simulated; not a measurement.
{"formula": "Hf4SiAs", "space_group": "P4/mcc", "property": "relaxed structure and formation energy", "method": {"name": "r²SCAN", "program": "dft", "known_error": "On alloys and other crystals with few anions or none in our tests, it missed measured formation enthalpies by 0.05 eV per atom and volumes by 1.5% on average. Its competing phases and elements may have used any of our builds. Put on one zero, their energies agreed within 0.13 meV per atom in nine of ten, but about one magnetic run in fifty ended in another state."}, "notes": ["A learned potential took the relaxation's first steps, and DFT finished it. No distortion of lower symmetry was looked for, except any that an order of spins or orbitals brings, so the crystal may be unstable against one.", "The values with spin–orbit coupling rest on a further run, with no atom moved. All the others leave it out.", "The hull is built from a list of measured and predicted phases of these elements, in the same method. Most of those were relaxed by a learned potential and then loosely by DFT, which in a few left the potential's cell as it was.", "In our tests the cohesive energies of 22 transition metals missed by 0.4 eV per atom on average, and a compound carries its elements' errors in proportion.", "The states at the Fermi level are averaged over about 0.1 eV.", "The formation energy is relative to hcp Hf, diamond Si and black As (not its usual form).", "Our list of phases has no other structure of this formula, so none was compared."], "structure": {"cell": {"a": 6.511, "c": 5.304}, "sites": [["Hf", "8m", 0.154, 0.3393, 0], ["Si", "2a", 0, 0, 0.25], ["As", "2c", 0.5, 0.5, 0.25]], "relaxed_in": "r²SCAN", "before_relaxation": {"source": "a calculated one from the Alexandria database", "space_group": "P4/mcc", "cell": {"a": 6.535, "c": 5.328}, "sites": [["Hf", "8m", 0.1535, 0.3389, 0], ["Si", "2a", 0, 0, 0.25], ["As", "2c", 0.5, 0.5, 0.25]]}}, "values": {"formation_energy_eV_per_atom": -0.833, "energy_above_hull_meV_per_atom": 14, "cohesive_energy_eV_per_atom": 6.33, "band_gap_eV": 0.0, "states_at_fermi_level_per_eV_per_atom": 0.33, "unenhanced_sommerfeld_coefficient_mJ_per_K2_per_mol_of_atoms": 0.79, "density_g_per_cm3": 12.07, "volume_Å3_per_atom": 18.74, "magnetic_order": "none", "formation_energy_with_spin_orbit_eV_per_atom": -0.834, "band_gap_with_spin_orbit_eV": 0.0, "states_at_fermi_level_with_spin_orbit_per_eV_per_atom": 0.34, "dimensions_of_bonding": 3, "is_polar": false, "nearest_neighbours_Å": {"As–As": 2.65, "Si–Si": 2.65, "Hf–Si": 2.76}, "neighbours": {"Hf": "2 Si at 2.76 Å, 2 As at 2.82 Å and 11 Hf at 2.90 to 3.51 Å", "Si": "2 Si at 2.65 Å and 8 Hf at 2.76 Å", "As": "2 As at 2.65 Å and 8 Hf at 2.82 Å"}, "lowest_mixture_of_other_formulas": [{"formula": "Hf2As", "space_group": "Pnnm", "share_of_atoms": 0.5, "formation_energy_eV_per_atom": -0.904, "structure_is_from": "the Materials Project"}, {"formula": "Hf2Si", "space_group": "I4/mcm", "share_of_atoms": 0.5, "formation_energy_eV_per_atom": -0.789, "structure_is_from": "the Materials Project"}], "energy_above_that_mixture_meV_per_atom": 14}, "notes_on_the_results": {"notes": ["No lower state came from starting with parallel spins."]}, "run_times": {"relaxation_and_ground_state": ["The learned potential PET-MAD, first guess at the structure, which DFT may not use (12 atoms): 11 s on 4 vCPUs (Intel Xeon).", "r²SCAN single point, 5 runs (12 atoms): from 14 s (144 k-points, light settings) to 38 s (144 k-points, spin-polarised, light settings) on 4 vCPUs, summing to 2.0 min.", "r²SCAN relaxation, 2 runs (12 atoms): 9 s (160 k-points, 5 steps) and 11 s (384 k-points, 4 steps) on 16 vCPUs (AMD EPYC).", "r²SCAN single point with band energies (12 atoms, 180 k-points, bands at 118 k-points): 13 s on 16 vCPUs (AMD EPYC).", "r²SCAN single point with density of states (12 atoms, 108 k-points, 864-point k-mesh for the density of states): 11 s on 16 vCPUs (AMD EPYC).", "r²SCAN+SOC single point with density of states (12 atoms, 108 k-points, 864-point k-mesh for the density of states): 30 s on 16 vCPUs (AMD EPYC).", "Together these used 29 vCPU-minutes."]}}